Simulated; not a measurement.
{"formula": "Tl4PbI6", "space_group": "Pbam", "property": "orbital make-up of the electronic states", "method": {"name": "r²SCAN+rVV10, with Löwdin's projections of the states", "program": "our DFT code", "known_error": "In our tests on 61 crystals, our DFT code and VASP agreed within 0.05 eV on a centre and 1 point on a share nine times in ten, but another choice of orbitals often changes a share by 10 to 60% of itself, and typically moves a centre by 0.1 eV, or by 0.3 for an early metal's d and 0.7 for a metal's p."}, "notes": ["Our DFT code projects the states on free atoms' orbitals, made orthogonal by Löwdin's method, and our own script averages over energy, so counts and shares are approximate.", "A shell's centre is the mean energy of the middle 80% of its filled states, over all its element's atoms, and its marks are the means around their 10% and 90% points. Its count includes its share of the bonds, so a formally empty shell has one too.", "Energies are from the valence-band top, and states are counted down to −17 eV. A shell may have gaps between its marks, so its centre is a mean and needn't be a level. Weight in a distant band can pull a mark far out, and the centre too.", "The shares of the highest filled and the lowest empty state are means over any states that are degenerate with them. Those within 0.3 eV can differ, since a flatter band nearby can outweigh that state.", "The rest of the states lies in shells that aren't named, such as most elements' outer s, or in no orbital, as between the atoms.", "These states are calculated without spin–orbit coupling, which would split I 5p, Pb 6p and Tl 6p.", "The remaining notes are on the crystal's structure and ground state.", "Without spin–orbit coupling, the gap in r²SCAN+rVV10 of a halide of Tl or Pb is typically about 10% too narrow.", "With spin–orbit coupling a gap in r²SCAN+rVV10 is usually too narrow, so it needn't be nearer the real one than the gap without."], "caution": "The crystal's structure or ground state is in some doubt; see the notes after the results.", "values": {"filled_shells": {"Tl 6s": {"electrons_per_atom": 1.9, "centre_eV": -4.08, "lower_mark_eV": -5.3, "upper_mark_eV": -0.6}, "Tl 6p": {"electrons_per_atom": 1.0, "centre_eV": null, "lower_mark_eV": null, "upper_mark_eV": -1.0}, "Pb 6s": {"electrons_per_atom": 2.0, "centre_eV": -7.0, "lower_mark_eV": -8.7, "upper_mark_eV": -1.3}, "Pb 6p": {"electrons_per_atom": 1.6, "centre_eV": null, "lower_mark_eV": null, "upper_mark_eV": -1.5}, "I 5p": {"electrons_per_atom": 5.2, "centre_eV": -1.5, "lower_mark_eV": -3.4, "upper_mark_eV": -0.5}}, "shares_within_0.3_eV_of_the_valence_band_top_percent": {"I 5p": 76, "Tl 6s": 18, "Pb 6s": 3, "Tl 6p": 2, "the rest": 1}, "shares_within_0.3_eV_of_the_conduction_band_bottom_percent": {"Tl 6p": 63, "Pb 6p": 15, "I 5p": 7, "Tl 6s": 2, "the rest": 13}, "shares_of_the_highest_filled_state_percent": {"I 5p": 70, "Tl 6s": 26, "Tl 6p": 3, "the rest": 1}, "shares_of_the_lowest_empty_state_percent": {"Tl 6p": 71, "Pb 6p": 4, "Tl 6s": 4, "I 5p": 3, "the rest": 18}}, "structure": {"cell": {"a": 9.849, "b": 18.967, "c": 4.578}, "sites": [["Tl", "4g", 0.1032, 0.4199, 0], ["Tl", "4g", 0.2021, 0.7046, 0], ["Pb", "2b", 0, 0, 0.5], ["I", "4g", 0.061, 0.8836, 0], ["I", "4h", 0.0959, 0.2855, 0.5], ["I", "4h", 0.1939, 0.5547, 0.5]], "relaxed_in": "r²SCAN+rVV10", "starting_structure": "a measured one from the Crystallography Open Database"}, "ground_state": {"method": "r²SCAN+rVV10", "program": "our DFT code", "energy_above_hull_meV_per_atom": 0, "magnetic_order": "none"}, "notes_on_the_results": {"notes": ["Part of Tl 6p lies far down, among the s bands, which pull its lower mark down to −11.9 eV, and can pull its centre too, which comes out at −3.62 eV, so neither is given as a value.", "Part of Pb 6p lies far down, among the s bands, which pull its lower mark down to −11.2 eV, and can pull its centre too, which comes out at −3.30 eV, so neither is given as a value.", "The remaining notes are on the crystal's structure and ground state.", "The ground state's band edges weren't searched for again with spin–orbit coupling, so its gap with that may be too wide."]}, "run_times": {"this_property": ["Our DFT code, r²SCAN+rVV10 single point with density of states (22 atoms, 54 k-points, 216-point k-mesh for the density of states): 1.9 min on 16 vCPUs (AMD EPYC)."]}}